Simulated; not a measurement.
{"formula": "SeO2", "space_group": "P4_2/mbc", "property": "point defect", "of": {"defect": "interstitial H"}, "method": {"name": "r²SCAN+rVV10 supercell at one k-point, searched from several starting structures in PBEsol, corrected for its size, and set against HSE06's band edges", "program": "VASP 6.6.1, with our DFT code for the band edges and the permittivity, and pydefect 0.10.1 for the correction", "known_error": "This sort of defect wasn't checked systematically, but donors' levels deeper than 0.1 eV were 0.4 eV from measured ones on average, and anion vacancies' 0.6 eV; formation energies were 0.5 eV off for Schottky and Frenkel pairs, nearly all in halides, and a like calculation of neutral oxygen vacancies was 0.8 eV off."}, "notes": ["Charges from +1 to −3 were calculated, in a supercell of 48 atoms whose images lie 9.7 Å apart. There, at one mean-value k-point, away from Γ, VASP relaxed 17 defect structures with PBEsol, and then, with r²SCAN+rVV10, the best at each charge that the defect held. A relaxation stops, often at its first step in the second functional, once it is predicted to gain under 4 meV more in the first or 8 meV in the second, and that gain is counted. One that runs out of steps may have up to 50 meV left. The size correction (after Kumagai and Oba) uses a static permittivity of 6.2 to 17.3 by axis.", "Only its likeliest places were calculated, so a lower one may have been missed. Only the nearest neighbours are listed, so longer bonds may be left out.", "The remaining notes are on the crystal's structure and ground state.", "The gap in r²SCAN+rVV10 is typically 20 to 30% too narrow, by our tests."], "caution": "Some of these results are doubtful; see the notes after them.", "values": {"stable_charges": null, "transition_levels": null, "formation_energy_with_fermi_level_at_valence_band_top_eV": null, "formation_energy_with_fermi_level_in_mid_gap_eV": null}, "structure": {"cell": {"a": 8.283, "c": 5.065}, "sites": [["Se", "8h", 0.1352, 0.207, 0], ["O", "8g", 0.3622, 0.8622, 0.25], ["O", "8h", 0.0586, 0.8278, 0]], "relaxed_in": "r²SCAN+rVV10", "starting_structure": "a measured one from the Crystallography Open Database"}, "ground_state": {"method": "r²SCAN+rVV10", "program": "our DFT code", "energy_above_hull_meV_per_atom": 0, "magnetic_order": "none"}, "notes_on_the_results": {"notes": ["The band edges are HSE06's, by our DFT code, 5.1 eV apart. Aligned by the mean electrostatic potential, HSE06's valence-band top lies 0.62 eV below r²SCAN+rVV10's, and its conduction-band bottom 0.45 eV above r²SCAN+rVV10's, whose gap is 4.01 eV with the supercell's settings. Unless it is said below, a deep level stays put while those edges move, so its depth changes by that edge's shift.", "The defect's levels aren't settled, since at a charge of −3 the whole cell rearranged. Started from the same rearrangement, the perfect supercell gains nothing that matters in PBEsol, so the rearrangement is the defect's own, and reaches too far for this cell.", "The study goes on without counting those runs of the defect, so none of the numbers below is settled. That leaves no calculated state at a charge of −3, though one there may be stable. It may lie far lower, so any formation energy below may be far too high, and any charge beyond those that were calculated is a guess. Started from the distortion around one of the defect's states, the perfect supercell falls by 0.10 eV in PBEsol, and each state's energy may hold a gain of that kind. As the Fermi level rises through the gap, the defect's charge goes from +1 to −1, then −2. (+1/−1) lies 3.06 eV above the valence-band top and 2.01 eV below the conduction-band bottom. It takes more than one electron at once (negative U), and there the charge 0 lies 0.20 eV higher. (−1/−2) lies 4.64 eV above the valence-band top and 0.43 eV below the conduction-band bottom.", "At a charge of +1, it has 1 O at 1.08 Å. At a charge of −1, it has 1 O at 1.01 Å, and one O atom has moved 1.4 Å off its site. At a charge of −2, with one unpaired electron and 71% of the atoms' spin on one Se and one O, it has 1 Se at 1.48 Å, and one Se atom has moved 1.0 Å away from it.", "Formation energy, not settled: 0.86 eV with the Fermi level in mid-gap (−1.68 eV at the valence-band top and −1.05 eV at the conduction-band bottom), under the conditions of growth that favour the defect most, with a chemical potential, counted from the element at 0 K, of −1.06 eV for H, in equilibrium with elemental Se and solid H₂SeO₃ from the Materials Project. Steam and other gaseous compounds are counted only as solids at 0 K, so in a crystal that hydrogen reduces easily the true energy is higher. Where the energy is below zero, the defect would form until it had moved the Fermi level. From H₂ gas at 1000 K and 1 bar, whatever else that would form, H⁺ costs −2.03 eV with the Fermi level at the valence-band top.", "At a charge of −1 the defect can capture a hole from the valence-band top, which frees 2.85 eV. Its luminescence isn't settled, since its levels aren't, so these numbers are only for information. The atoms then move, by 13.2 amu^½ Å in mass-weighted distance, and give 0.95 eV to phonons, so the emission peaks at 1.90 eV. Of that relaxation, 0.13 eV is the correction for the cell's size, mostly for the ions' polarisation beyond it. The motion and its forces are only those within the cell. By the forces that set off that motion, the phonons' mean energy is 51 meV, and so the Huang–Rhys factor is 19. That makes the band 0.52 eV wide at half its height in the cold, and 0.60 eV at 300 K. The two states' parabolas cross 0.95 eV up, which is the classical barrier to capture without light. Any error in HSE06's gap passes into these energies. This capture is at the level (0/−1), 2.85 eV above the valence-band top and 2.21 eV below the conduction-band bottom. That isn't among the levels above, since the state at a charge of 0 misses being stable by 0.20 eV where it comes nearest. In that state, with one unpaired electron and 77% of the atoms' spin on one Se and one O, it has 1 O at 1.02 Å, and one O atom has moved 0.8 Å off its site.", "At a charge of 0, −1 and −3 at least one starting structure didn't settle, or rearranged the whole cell, and is left out. In r²SCAN+rVV10 the lowest state at a charge of −1 came from the proton's own structure, and lies 0.50 eV below the best from the other starting structures. From +1 to that state the H stays bonded to O, and one Se–O bond lengthens from 1.86 to 3.25 Å.", "These further numbers aren't settled. A state at a charge of −3 isn't counted, since the whole cell rearranged. If it is counted, then by r²SCAN+rVV10's own states, at +1, 0, −1, −2 and −3, (−1/−3) lies 1.58 eV below the conduction-band bottom."]}, "run_times": {"this_property": ["Our DFT code, r²SCAN single point, 2 runs (24 atoms): 8 s (24 k-points) and 16 s (128 k-points) on 4 vCPUs.", "Our DFT code, r²SCAN single point with band energies (24 atoms, 24 k-points, bands at 38 k-points): 5 s on 16 vCPUs (AMD EPYC).", "Our DFT code, r²SCAN single point with band energies, 2 runs (24 atoms): 9 s (54 k-points, bands at 4 k-points) and 12 s (24 k-points, bands at 10 k-points) on 4 vCPUs (AMD EPYC).", "Our DFT code, HSE06 single point (24 atoms, 16 k-points): 33 s on 16 vCPUs (AMD EPYC).", "Our DFT code, r²SCAN DFPT Γ-point phonons, permittivity and Born charges with their ground state (24 atoms, 24 k-points, further k-points of its own for the field's response): 47 s on 16 vCPUs (AMD EPYC).", "pydefect, finite-size charge corrections, 21 runs: 2 to 3 s each on 4 vCPUs (AMD EPYC), summing to 49 s.", "Its runs, timed or not, include those on the perfect crystal, and any on an element, but not those behind its hull of competing phases."]}}